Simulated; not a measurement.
{"formula": "TiNbAuGa", "space_group": "Pmmm", "property": "optical response and colour of a metal", "method": {"name": "r²SCAN", "program": "dft", "known_error": "In our tests on 21 metals, its reflectance near 633 nm missed the measured one by 4 percentage points in the median, but by 19 to 28 in copper, TiN and AuAl₂, and in an earlier test by 38 in VN."}, "notes": ["The spectrum is that of independent particles, without local fields or spin–orbit coupling. The free electrons' damping isn't calculated, but taken as 0.1 eV. The transitions between bands are smeared by 0.1 eV, and their lifetimes, which would smooth peaks and dips, are left out.", "A reflectance is a flat surface's at normal incidence, and the colour is that of its mirror reflection in daylight. They and ε are means over polarisations. The film is free-standing and has that mean ε, and the sunlight is AM1.5G. The sphere is far smaller than the wavelength, and a value for a range is a mean over photon energy.", "r²SCAN puts the filled d bands of Au too high, so any transitions from them begin too low, in a true metal by some tenths of an eV. These are the figures of the magnetic order that is given, and can change much with that order. The plasma energy and colour can be far off if the moments are false.", "The lowest plasmon is taken as the first energy at which ε₁ rises through zero with an ε₂ under 2, or under 5 if that zero is sharp. The strongest peak of energy loss can lie far higher. Over 8 eV ε₁ often grazes zero, so the plasmon can be many eV wide, and another zero could have counted. Its energy hasn't been tested against measurement."], "caution": "The crystal's structure or ground state is in some doubt; see the notes after the results.", "values": {"unscreened_plasma_energy_of_free_electrons_eV": 3.52, "least_unscreened_plasma_energy_over_polarisations_eV": 3.26, "polarisation_of_plasmon_and_onset": "along c", "lowest_plasmon_eV": 15.1, "interband_onset_eV": null, "reflectance_percent": {"450 nm": 47, "550 nm": 47, "633 nm": 52, "650 nm": 53}, "permittivity_at_633_nm": {"ε1": -0.98, "ε2": 16}, "interband_ε2": {"0.5 eV": 96, "0.75 eV": 52, "1 eV": 41, "1.25 eV": 31, "1.5 eV": 22, "2 eV": 15, "3 eV": 13, "5 eV": 11}, "plasmonic_quality_−ε1/ε2_at_633_nm": 0.06, "colour_CIELAB": {"L*": 75, "a*": 3, "b*": 1, "C*": 3}, "sunlight_absorbed_by_an_opaque_piece_percent": 42, "daylight_through_a_10_nm_film_percent": 29, "width_of_hyperbolic_range_eV": 0.0, "absorption_of_a_small_sphere_in_water_um2_per_um3": {"400 to 700 nm": 16, "700 to 1350 nm": 5.5}, "mean_interband_ε2_from_800_to_2500_nm": 44}, "structure": {"cell": {"a": 3.848, "b": 4.079, "c": 4.2}, "sites": [["Ti", "1a", 0, 0, 0], ["Nb", "1d", 0.5, 0, 0.5], ["Au", "1f", 0.5, 0.5, 0], ["Ga", "1g", 0, 0.5, 0.5]], "relaxed_in": "r²SCAN", "starting_structure": "a calculated one from the Alexandria database"}, "ground_state": {"method": "r²SCAN", "program": "dft", "energy_above_hull_meV_per_atom": 84, "magnetic_order": "antiferromagnetic"}, "notes_on_the_results": {"notes": ["The free electrons' plasma energy is 3.52 eV (3.3 along a, 3.3 along b and 4.0 along c). The plasmon is given for light polarised along c, where the crystal conducts best. That polarisation's ε₁ first rises through zero at 1.92 eV, but with an ε₂ of 15 that is too damped to count as a plasmon. The lowest zero that is sharp, or has little loss, is the plasmon at 15.10 eV.", "Up to 8 eV, the mean ε₂ of the transitions between bands has a local peak of 13 at 5.8 eV. For light polarised along c, the ε₂ of the transitions between bands is already over 1 at 0.3 eV, the lowest energy that is looked at, so no onset is given. A clear window, in which it stays under 1 just above the plasmon, is looked for only where the plasmon lies under 5 eV.", "At 633 nm, by axis, ε is −6.0 + 15i along a, 2.6 + 18i along b and 0.52 + 15i along c. Depending on the polarisation, it reflects 58% along a, 50% along b and 48% along c, a contrast of 11 points by the unrounded values.", "The absorption of a small sphere of it in water has no strong, clear peak between 0.5 and 5 eV, but rises to 37 μm² per μm³ by 5 eV. The sphere's plasmon needs ε₁ near −3.5 and a small ε₂.", "From 4.69 eV to 6.12 eV, ε₁ is negative for one polarisation and positive for another, and that is the widest of several such stretches. But to count as hyperbolic it has to be larger in size than ε₂ in both, and no such range is 0.05 eV wide. Within that stretch it comes nearest at 5.79 eV, where ε is −0.94 + 13i along a, 4.2 + 12i along b and −4.9 + 14i along c.", "The remaining notes are on the crystal's structure and ground state.", "Only some starts reach its moments, and DFT often gives such a metal moments that the real one lacks, so this one's may not be real."]}, "run_times": {"this_property": ["r²SCAN single point with independent-particle optics (8 atoms, 1,584 k-points, 792-point k-mesh for the optics, 119 bands, k·p interpolation between the k-points, spin-polarised): 95 s on 16 vCPUs (Intel Xeon)."]}}